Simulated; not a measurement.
{"property": "hyperfine couplings of a paramagnetic defect, as ESR and ENDOR would see them", "host": "silicon", "formula": "Si", "defect": "S on a site of Si next to an interstitial Cl", "symbol": "S_Si–Cl_i", "charge": 0, "spin_S": "1/2", "method": "Every coupling is calculated by DFT, and not measured, in the plane-wave PAW program VASP 6.6.1 (a patched build), with the tensors as in Szász, Hornos, Marsman and Gali (Phys. Rev. B 88, 075202). Each is under its method's name: the screened hybrid HSE06; DD-PBE0, an unscreened hybrid with a share of 1/ε∞ = 0.089 of exact exchange (with ε∞ from HSE06 in our DFT code); the meta-GGA r²SCAN; or the GGA PBEsol. With less exact exchange a trapped carrier tends to spread further. The cell has 216 sites, on r²SCAN's lattice from our DFT code, with the Γ point alone, a cutoff of 280 eV and the PAW files Cl_GW, S_GW and Si_GW. The starting structure and the spin came from an earlier search over sites, shapes and spins, in r²SCAN and HSE06 in our DFT code. HSE06 relaxed it at that spin, aiming at forces under 0.05 eV/Å. Each method was then made self-consistent at that one structure and spin, from HSE06's orbitals. To show the one k-point's error, which is probably smaller in the hybrids, PBEsol was also run on a 2×2×2 Monkhorst–Pack mesh. It leaves out the frozen core's polarisation at Cl, S and Si. The calculation is scalar-relativistic, with no spin–orbit coupling, and so has no g shift and no orbital term. It has no vibrations either. Nuclear spins, moments and abundances are from EasySpin's table, after Stone (IAEA INDC(NDS)-0658 and 0650).", "lab_check": "For nuclei other than transition-metal guests' own, the method passed its check against 73 measured couplings of 45 centres: HSE06's median error in a coupling's size was 7%, with 65 within 30%. DD-PBE0's was 7%, r²SCAN's 10% and PBEsol's 19%. HSE06's median error in 16 measured quadrupole couplings' sizes was 8%, and 58 of 71 centres had the point group of their source's model. Signs weren't checked, and many of the measured values were read from abstracts or from others' tables. Another 8 measured centres have no finished calculation.", "known_error": "In tests in HSE06 on a few centres, the largest coupling of the atom with the most spin changed by up to 7% in a cell twice as large (5 centres, in SiC, AlN, Si₃N₄ and HfO₂), by up to 3% with a higher cutoff and finer grids (9 centres), and by under 1% when relaxed further (10). In the first two of those tests, weaker couplings changed by up to 11% and 6%. All of those were at the Γ point. For five more centres in smaller cells of InGaZnO₄, In₂O₃ and ZnO, three of them at a mean-value point, the higher cutoff and finer grids changed none by over 4%. In narrower gaps the spin reaches further, and the errors are larger: for Se⁺ in Si, in PBEsol, 512 sites on a mesh changed the nearest Si's coupling by about 20%, and a weaker one by over a factor of two. Each PAW file was tested on a few small radicals or free ions, against all-electron X2C in PySCF in the same functional, with the coupling's operator by our own code. Each isotope below has VASP's error in a for the worst test with s-like spin, and for the worst with pure p or d spin, whose a comes from polarisation alone, where there was such a test. Those errors are percentages of the all-electron HSE06 value, and a positive one lies on the side away from zero. With p or d spin, much of r²SCAN's and PBEsol's difference from HSE06 in a is this error in the core's treatment, so b and the atoms' spins compare the functionals more fairly. The field gradients weren't tested in that way. Quadrupole couplings of B, Zn, Ga, Ge and In may be somewhat off. Searching 61 defects again, with three times the random moves, found a lower state at 7 of their 183 stable charges (4%).", "definitions": "Couplings are for H = S·A·I, with the state's whole spin S, and include the sign of the isotope's magnetic moment. The isotropic part a is the contact term. The axial part b is half of the dipolar principal value of largest size, so an axial tensor has a + 2b along its axis and a − b across it. At g = 2, 28.0 MHz splits a line by 1 mT. Vzz is the electric field gradient's principal value of largest size, and η is |Vxx − Vyy|/|Vzz|. In the methods other than HSE06, b and Vzz are from the principal values whose axes lie nearest to HSE06's. An atom's spin is the net spin, in electrons, of all the space that is nearer to it than to any other atom, so a vacancy's is shared among its neighbours. The parts by angular momentum are those within its PAW sphere, which misses much of a diffuse orbital and can take in some of a neighbour's. Places are in Å from the defect's middle. They and the axes are in the Cartesian frame of the primitive cell below. A small v is a vacancy.", "structure_in_HSE06": {"in_words": "One S lies between the sites, with 2 Si at 2.18 Å and 1 Cl at 2.77 Å. One Cl lies between the sites, with 1 Si at 2.09 Å. A 4-fold site of Si is empty, 1.51 Å from the S and 1.32 Å from the Cl. Those two atoms are 2.77 Å apart.", "atoms_as_element_x_y_z_spin": ["S -0.49 -1.24 -0.48 0.02", "Cl 0.36 1.26 0.34 0.03", "Si 1.79 1.72 1.79 0.05", "Si -1.31 -1.60 1.51 0.01", "Si 1.49 -1.60 -1.29 0.01", "Si -1.59 1.65 -1.57 0.44", "Si -2.69 -2.90 0.14 0.00", "Si 0.13 -2.90 -2.68 0.00", "Si 3.02 2.86 0.19 0.00", "Si -1.26 -4.17 -1.25 0.00", "Si 0.18 2.86 3.03 0.00", "Si -2.64 -0.10 -2.63 0.01"]}, "spin_on_all_atoms_by_element": {"HSE06": {"Cl": 0.03, "S": 0.02, "Si": 0.95}, "DD-PBE0": {"Cl": 0.03, "S": 0.02, "Si": 0.95}, "r²SCAN": {"Cl": 0.03, "S": 0.02, "Si": 0.95}, "PBEsol": {"Cl": 0.02, "S": 0.02, "Si": 0.96}, "PBEsol on the mesh": {"Cl": 0.03, "S": 0.03, "Si": 0.95}}, "isotopes": {"³⁵Cl": {"I": "3/2", "γ/2π_MHz/T": 4.177, "Q_barn": -0.0817, "natural_abundance_percent": 75.78, "tests_on_radicals": {"with s-like spin": {"all_electron_a_in_HSE06_MHz": 75.1, "VASP's_error_percent": {"HSE06": 2, "r²SCAN": -10, "PBEsol": 9}}, "with pure p spin": {"all_electron_a_in_HSE06_MHz": -17.0, "VASP's_error_percent": {"HSE06": -28, "r²SCAN": 82, "PBEsol": -97}}, "VASP's_error_in_b_in_HSE06_percent": 0}}, "³³S": {"I": "3/2", "γ/2π_MHz/T": 3.272, "Q_barn": -0.0678, "natural_abundance_percent": 0.76, "tests_on_radicals": {"with s-like spin": {"all_electron_a_in_HSE06_MHz": 230, "VASP's_error_percent": {"HSE06": 1, "r²SCAN": -3, "PBEsol": 3}}, "with pure p spin": {"all_electron_a_in_HSE06_MHz": 34.3, "VASP's_error_percent": {"HSE06": -1, "r²SCAN": -18, "PBEsol": 18}}, "VASP's_error_in_b_in_HSE06_percent": 0}}, "²⁹Si": {"I": "1/2", "γ/2π_MHz/T": -8.465, "natural_abundance_percent": 4.6832, "tests_on_radicals": {"with s-like spin": {"all_electron_a_in_HSE06_MHz": -416, "VASP's_error_percent": {"HSE06": 1, "r²SCAN": -5, "PBEsol": 2}}, "with pure p spin": {"all_electron_a_in_HSE06_MHz": -145, "VASP's_error_percent": {"HSE06": 3, "r²SCAN": -15, "PBEsol": 8}}, "VASP's_error_in_b_in_HSE06_percent": -1}}}, "about_the_shells": "No symmetry was imposed on the runs. The approximate point group has those of the crystal's operations that keep the nearby atoms within 0.07 Å (0.2 Å in a flexible network, if its bonds match), and the main spins and their couplings within 15%, in HSE06 or on a mesh if one was run. Spins and tensors are averaged over it, since the supercell and its k-point often have less symmetry than the defect. Where they split like nuclei by more than that, the group found is too low. A shell is the nuclei of one element that lie about as far from the defect's middle and whose principal values match within about 5% of the largest, by symmetry or by chance. Its values are their mean, and its place, neighbours and axis are those of one of them. Only the defect's own atoms, those with the most spin and the most strongly coupled are given, and none that lies nearly as close to the defect's image in the next cell. The values are for one frozen structure, whose spin can be gathered on fewer atoms than ESR finds. A real centre that hops or tunnels between like distortions shows their average, and one on another of the host's sites may differ.", "approximate_point_group": "Cs", "shells": [{"nucleus": "³⁵Cl", "count": 1, "role": "the defect's own", "place_Å": "0.36 1.26 0.34", "from_the_nearest_atom_with_the_most_spin_Å": 2.76, "neighbours": "1 Si at 2.09 Å", "spin_on_each_atom": {"HSE06": 0.028, "DD-PBE0": 0.026, "r²SCAN": 0.026, "PBEsol": 0.024, "PBEsol on the mesh": 0.028}, "spin_in_its_sphere_in_HSE06": {"s": 0.009, "p": -0.006, "d": 0.007}, "isotropic_a_MHz": {"HSE06": 81.4, "DD-PBE0": 73.2, "r²SCAN": 82.5, "PBEsol": 60.4, "PBEsol on the mesh": 66.1}, "axial_b_MHz": {"HSE06": -1.86, "DD-PBE0": -1.39, "r²SCAN": -2.11, "PBEsol": -0.82, "PBEsol on the mesh": -0.91}, "principal_values_in_HSE06_MHz": [83.7, 82.8, 77.7], "axis_of_b_in_HSE06": "0.71 0.01 0.71", "quadrupole_coupling_eQVzz/h_MHz": {"HSE06": -37.6, "DD-PBE0": -37.0, "r²SCAN": -36.7, "PBEsol": -35.6, "PBEsol on the mesh": -36.1}, "η_in_HSE06": 0.05}, {"nucleus": "³³S", "count": 1, "role": "the defect's own", "place_Å": "-0.49 -1.24 -0.48", "from_the_nearest_atom_with_the_most_spin_Å": 3.28, "neighbours": "2 Si at 2.18 Å", "spin_on_each_atom": {"HSE06": 0.021, "DD-PBE0": 0.02, "r²SCAN": 0.02, "PBEsol": 0.02, "PBEsol on the mesh": 0.025}, "spin_in_its_sphere_in_HSE06": {"s": 0.004, "p": 0.005, "d": 0.001}, "isotropic_a_MHz": {"HSE06": 21.5, "DD-PBE0": 21.4, "r²SCAN": 23.3, "PBEsol": 21.6, "PBEsol on the mesh": 19.4}, "axial_b_MHz": {"HSE06": 0.95, "DD-PBE0": 1.02, "r²SCAN": 0.94, "PBEsol": 1.15, "PBEsol on the mesh": 1.5}, "principal_values_in_HSE06_MHz": [23.4, 20.6, 20.6], "axis_of_b_in_HSE06": "0.12 0.99 0.12", "quadrupole_coupling_eQVzz/h_MHz": {"HSE06": -21.4, "DD-PBE0": -20.5, "r²SCAN": -20.9, "PBEsol": -18.9, "PBEsol on the mesh": -19.6}, "η_in_HSE06": 0.97}, {"nucleus": "²⁹Si", "count": 1, "role": "the one with the most spin in HSE06", "place_Å": "-1.59 1.65 -1.57", "neighbours": "3 Si at 2.30 to 2.31 Å", "spin_on_each_atom": {"HSE06": 0.439, "DD-PBE0": 0.383, "r²SCAN": 0.427, "PBEsol": 0.299, "PBEsol on the mesh": 0.34}, "spin_in_its_sphere_in_HSE06": {"s": 0.013, "p": 0.162}, "isotropic_a_MHz": {"HSE06": -90.3, "DD-PBE0": -67.1, "r²SCAN": -127, "PBEsol": -54.1, "PBEsol on the mesh": -64.2}, "axial_b_MHz": {"HSE06": -51.6, "DD-PBE0": -45.8, "r²SCAN": -51.3, "PBEsol": -35.9, "PBEsol on the mesh": -41.2}, "principal_values_in_HSE06_MHz": [-194, -39.0, -38.4], "axis_of_b_in_HSE06": "0.58 -0.57 0.58"}, {"nucleus": "²⁹Si", "count": 1, "place_Å": "-5.34 -0.02 -5.33", "from_the_nearest_atom_with_the_most_spin_Å": 5.57, "neighbours": "4 Si at 2.35 to 2.36 Å", "spin_on_each_atom": {"HSE06": 0.021, "DD-PBE0": 0.02, "r²SCAN": 0.021, "PBEsol": 0.017, "PBEsol on the mesh": 0.019}, "spin_in_its_sphere_in_HSE06": {"s": 0.004, "p": 0.006}, "isotropic_a_MHz": {"HSE06": -39.7, "DD-PBE0": -38.2, "r²SCAN": -38.8, "PBEsol": -36.6, "PBEsol on the mesh": -33.4}, "axial_b_MHz": {"HSE06": -2.03, "DD-PBE0": -1.8, "r²SCAN": -1.99, "PBEsol": -1.4, "PBEsol on the mesh": -1.86}, "principal_values_in_HSE06_MHz": [-43.7, -38.0, -37.3], "axis_of_b_in_HSE06": "0.51 0.69 0.51"}, {"nucleus": "²⁹Si", "count": 2, "place_Å": "0.13 5.45 -5.33", "from_the_nearest_atom_with_the_most_spin_Å": 5.61, "neighbours": "4 Si at 2.35 to 2.36 Å", "spin_on_each_atom": {"HSE06": 0.019, "DD-PBE0": 0.018, "r²SCAN": 0.019, "PBEsol": 0.017, "PBEsol on the mesh": 0.018}, "spin_in_its_sphere_in_HSE06": {"s": 0.004, "p": 0.006}, "isotropic_a_MHz": {"HSE06": -35.9, "DD-PBE0": -35.5, "r²SCAN": -35.6, "PBEsol": -35.1, "PBEsol on the mesh": -32.4}, "axial_b_MHz": {"HSE06": -1.9, "DD-PBE0": -1.75, "r²SCAN": -1.9, "PBEsol": -1.51, "PBEsol on the mesh": -1.8}, "principal_values_in_HSE06_MHz": [-39.7, -34.1, -33.8], "axis_of_b_in_HSE06": "0.60 0.56 -0.57"}, {"nucleus": "²⁹Si", "count": 1, "place_Å": "-3.97 1.31 -3.96", "from_the_nearest_atom_with_the_most_spin_Å": 3.4, "neighbours": "4 Si at 2.35 to 2.36 Å", "spin_on_each_atom": {"HSE06": 0.026, "DD-PBE0": 0.025, "r²SCAN": 0.022, "PBEsol": 0.024, "PBEsol on the mesh": 0.025}, "spin_in_its_sphere_in_HSE06": {"s": 0.004, "d": 0.003}, "isotropic_a_MHz": {"HSE06": -33.1, "DD-PBE0": -29.8, "r²SCAN": -31.4, "PBEsol": -24.5, "PBEsol on the mesh": -22.2}, "axial_b_MHz": {"HSE06": 1.48, "DD-PBE0": 1.17, "r²SCAN": 1.66, "PBEsol": 0.76, "PBEsol on the mesh": 0.64}, "principal_values_in_HSE06_MHz": [-35.8, -33.3, -30.1]}, {"nucleus": "²⁹Si", "count": 1, "place_Å": "1.79 1.72 1.79", "from_the_nearest_atom_with_the_most_spin_Å": 4.77, "neighbours": "1 Cl at 2.09 Å and 3 Si at 2.32 to 2.34 Å", "spin_on_each_atom": {"HSE06": 0.051, "DD-PBE0": 0.051, "r²SCAN": 0.056, "PBEsol": 0.048, "PBEsol on the mesh": 0.048}, "spin_in_its_sphere_in_HSE06": {"s": 0.002, "p": 0.02}, "isotropic_a_MHz": {"HSE06": -15.7, "DD-PBE0": -12.2, "r²SCAN": -20.4, "PBEsol": -8.93, "PBEsol on the mesh": -11.5}, "axial_b_MHz": {"HSE06": -6.46, "DD-PBE0": -6.45, "r²SCAN": -7.1, "PBEsol": -5.82, "PBEsol on the mesh": -6.08}, "principal_values_in_HSE06_MHz": [-28.6, -9.29, -9.19], "axis_of_b_in_HSE06": "0.61 0.50 0.61"}, {"nucleus": "²⁹Si", "count": 2, "place_Å": "-1.23 4.10 -3.97", "from_the_nearest_atom_with_the_most_spin_Å": 3.44, "neighbours": "4 Si at 2.34 to 2.36 Å", "spin_on_each_atom": {"HSE06": 0.021, "DD-PBE0": 0.021, "r²SCAN": 0.018, "PBEsol": 0.02, "PBEsol on the mesh": 0.021}, "spin_in_its_sphere_in_HSE06": {"s": 0.003, "p": -0.001, "d": 0.003}, "isotropic_a_MHz": {"HSE06": -24.1, "DD-PBE0": -21.4, "r²SCAN": -23.1, "PBEsol": -17.4, "PBEsol on the mesh": -17.6}, "axial_b_MHz": {"HSE06": 1.12, "DD-PBE0": 0.87, "r²SCAN": 1.26, "PBEsol": 0.52, "PBEsol on the mesh": 0.46}, "principal_values_in_HSE06_MHz": [-26.1, -24.4, -21.9], "axis_of_b_in_HSE06": "0.38 0.69 -0.61"}], "agreement_between_methods": {"about": "Each is against HSE06. The overlap is 1 − Σ|s − s′|/Σ(|s| + |s′|) over all atoms, and is 1 where their spins are the same. The counts and the mean are over the shells above that have a principal value of 5 MHz or more in HSE06, and the mean is of the changes' sizes, in the principal value whose axis lies nearest to that of HSE06's largest.", "DD-PBE0": {"overlap_of_the_atoms'_spins": 0.94, "shells_with_the_same_sign_of_a": "8 of 8", "same_strongest_shell": true, "mean_change_in_the_largest_principal_value_percent": 9}, "r²SCAN": {"overlap_of_the_atoms'_spins": 0.96, "shells_with_the_same_sign_of_a": "8 of 8", "same_strongest_shell": true, "mean_change_in_the_largest_principal_value_percent": 7}, "PBEsol": {"overlap_of_the_atoms'_spins": 0.84, "shells_with_the_same_sign_of_a": "8 of 8", "same_strongest_shell": true, "mean_change_in_the_largest_principal_value_percent": 20}}, "host_crystal": {"space_group": "Fd-3m", "primitive_cell_Å": ["0.0000 2.7221 -2.7221", "-2.7221 -2.7221 0.0000", "0.0000 2.7221 2.7221"], "supercell_matrix": [[-3, -6, -3], [-3, 0, 3], [-3, 0, -3]], "nearest_image_Å": 16.3}, "run_times": ["a rough start in PBEsol or PBEsol+U, an HSE06 relaxation, and the couplings in HSE06 and then in the three other methods, and in PBEsol on a mesh, in VASP (217 atoms): 3,232 s on 32 vCPUs (Intel Xeon)."]}